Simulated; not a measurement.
{"material": "amorphous SiO₂/largely crystalline HfO₂ with an oxide layer of 50% La and 50% Zr", "family": "dipole layers between amorphous silica and largely crystalline hafnia", "design": {"dopant": "Zr", "codopant": "La", "share": 50}, "added_cations_1e14_per_cm2": {"La": 3.63, "Zr": 3.63}, "method": "Learned potentials made this structure. NEP89 quenched the two films, and PET-MAD relaxed them, and then, with every mass set to 25 u, melted the middle of the stack at 5000 K, held it at 3200 K for 4.5 ps, cooled it to 1400 K in 9 ps and then to 100 K, and relaxed it. r²SCAN at 500 eV (PAW, Γ point, dipole correction) then relaxed it for up to 12 steps, towards 0.12 eV/Å. Atoms tagged 0 stayed where the potentials put them, and those tagged 2 moved as one body. The undoped stacks' and crystalline oxides' values were calculated beforehand in the DFT code, with the same PAW files. A threshold shift is the vacuum step of a blank, which is the same stack with a layer of HfO₂, less this stack's.", "check_against_measurements": "This method missed its check: for six elements, differences between mean shifts were 0.32 V off, where 0.25 was allowed and predicting no change gives 0.44. That supports a large change's direction, and not its size. The other quantities are unchecked. No measured shift was compared for Zr.", "limits": "There is no silicon channel, gate metal or fixed charge, and the layer was put at the interface by hand. The potentials have no explicit long-range electrostatics. PET-MAD's energies favour large dipoles more than r²SCAN's do, so it probably exaggerates differences between layers. The slab's free faces can set its gap. The melt's height is fixed by an assumed volume for each oxide, which the added thickness mostly repeats.", "note": "This is one small glass. Its step scatters from glass to glass by 0.6 to 1.2 V, depending on the layer, so only the mean of many is a prediction. A state's shares are as the DFT code divides it among the atoms, and another division would give other shares.", "zero_of_the_shifts": "The blank only adds HfO₂ to HfO₂, which should shift nothing, yet its vacuum step lies 0.26 ± 0.05 V from that of the stack with no layer, for an unknown cause. So the zero of these shifts is unsure by about that much, and those from the blank were mostly more negative than the measured ones.", "threshold_shift_of_all_cells_V": {"mean": -0.437, "standard_error": 0.067, "cells": 128, "mean_from_the_stack_with_no_layer": -0.173}, "r2SCAN": {"vacuum_step_hafnia_less_silica_eV": -1.942, "slab_gap_eV": 4.218, "highest_filled_state_shares": {"Si": 0.02, "O": 0.95, "Hf": 0.01, "Zr": 0.01, "La": 0.01}, "lowest_empty_state_shares": {"Si": 0.0, "O": 0.39, "Hf": 0.59, "Zr": 0.01, "La": 0.0}, "threshold_shift_V": 1.321, "largest_force_left_eV_per_angstrom": 1.333, "dopants": {"La": {"effective_coordination_number": 6.62, "oxygen_bond_angstrom": 2.499, "share_of_its_oxygens_on_Si": 0.35, "share_of_its_oxygens_on_Hf": 0.7}, "Zr": {"effective_coordination_number": 4.98, "oxygen_bond_angstrom": 2.043, "share_of_its_oxygens_on_Si": 0.43, "share_of_its_oxygens_on_Hf": 0.57}}, "Si_O_Si_bridges": 39, "oxygens_on_one_Si": 18, "O_O_bonds": 0}, "structure_from_the_learned_potentials": {"cell_angstrom": [10.5, 10.5, 30.0], "elements": "Si O O Si Si O O O O Si O O O Si O Si O Si O O O O Si O Si Si Si Si O O Si O O O Si Si Si Si O O O O Si O O O Si O O O O O O O O Si O O O O O O O O O Si O Si O Si O Si O O O Hf O O Hf O Hf Hf Hf O O Hf Hf O Hf O O O Hf O Hf O O O O O Hf Hf O O Hf O Hf O O O O O O Hf Hf O O Hf O O O O O Hf O Hf O O O Hf O Hf O O O Hf Hf O O Hf O O O O O Zr O O O La O La O O O La O O O Zr O O Zr Zr La O", "tags": "0111101011101010110111000111001100110100100001010011111111011110001000012122112121212112222112111121222122111121111221221211222222122112121121211111111111111111111111", "positions_angstrom": [[6.169, 8.598, 8.761], [0.297, 0.645, 12.287], [9.895, 3.092, 10.167], [9.236, 0.546, 11.785], [9.198, 4.441, 19.638], [3.147, 6.063, 7.002], [3.947, 0.541, 18.923], [7.966, 6.501, 6.259], [5.509, 8.149, 10.182], [5.866, 8.904, 14.352], [8.807, 4.482, 12.231], [3.481, 0.656, 8.422], [6.208, 3.856, 13.03], [1.668, 5.991, 7.692], [10.426, 7.958, 13.301], [1.436, 3.488, 6.393], [0.69, 3.704, 12.579], [1.782, 0.49, 12.951], [7.749, 8.847, 8.953], [8.858, 1.886, 17.003], [4.936, 1.318, 10.435], [1.873, 7.141, 11.802], [9.06, 3.06, 6.739], [9.16, 4.525, 7.383], [2.323, 1.757, 8.609], [10.132, 4.154, 11.37], [4.969, 4.707, 12.498], [0.936, 6.882, 10.496], [2.502, 4.258, 5.38], [5.231, 5.897, 5.602], [8.753, 7.786, 9.753], [4.244, 2.709, 15.035], [0.892, 1.212, 9.131], [1.892, 6.64, 9.172], [6.242, 7.45, 11.455], [0.534, 3.822, 14.186], [6.396, 6.218, 6.746], [1.535, 7.932, 13.203], [6.425, 4.864, 7.683], [9.197, 1.808, 7.772], [7.466, 3.91, 15.53], [5.918, 7.503, 7.602], [6.14, 3.351, 7.106], [2.119, 2.193, 7.057], [5.834, 2.175, 8.176], [2.822, 2.763, 9.756], [3.899, 4.96, 6.029], [0.184, 5.478, 10.69], [10.445, 3.09, 5.798], [4.702, 3.563, 6.357], [1.828, 0.913, 14.513], [2.873, 1.355, 12.089], [8.581, 9.646, 12.16], [9.116, 5.954, 17.116], [5.484, 6.062, 11.777], [3.716, 2.25, 11.026], [4.172, 3.686, 11.56], [9.084, 0.655, 10.168], [7.493, 2.953, 6.224], [3.98, 5.099, 13.716], [7.796, 7.198, 10.972], [10.275, 8.057, 10.342], [4.419, 8.589, 14.909], [9.209, 6.753, 8.59], [0.376, 6.528, 6.772], [5.028, 0.92, 8.84], [8.379, 1.715, 12.494], [9.854, 1.72, 9.254], [5.696, 10.062, 8.34], [9.309, 6.097, 7.142], [1.32, 4.409, 7.753], [3.556, 4.131, 14.958], [7.37, 10.055, 22.802], [8.799, 0.025, 14.907], [2.116, 2.32, 24.568], [5.62, 3.691, 23.093], [7.996, 3.944, 18.669], [1.986, 6.117, 20.47], [3.872, 6.274, 24.195], [3.92, 5.792, 18.868], [2.12, 3.69, 23.095], [7.86, 7.596, 17.026], [9.119, 8.941, 23.095], [3.885, 8.458, 18.997], [5.622, 5.129, 24.619], [7.216, 1.962, 20.547], [0.449, 7.425, 20.543], [7.368, 7.529, 22.611], [0.372, 6.276, 24.195], [0.367, 7.528, 22.611], [9.12, 7.571, 24.568], [5.58, 0.805, 20.808], [5.573, 9.855, 19.254], [5.622, 10.379, 24.618], [2.238, 4.728, 18.989], [0.338, 8.614, 18.981], [9.688, 8.095, 15.805], [0.139, 3.84, 19.058], [2.117, 7.569, 24.57], [2.209, 9.92, 17.102], [2.119, 8.94, 23.097], [7.372, 6.276, 24.195], [3.864, 7.528, 22.612], [7.537, 8.252, 19.002], [0.37, 1.027, 24.193], [0.37, 10.054, 22.805], [0.436, 2.051, 20.459], [5.683, 8.581, 20.922], [2.102, 0.919, 20.631], [9.032, 3.506, 20.971], [0.366, 2.278, 22.609], [7.331, 0.521, 19.054], [1.917, 7.24, 14.665], [0.427, 6.599, 15.936], [7.337, 7.136, 20.615], [9.12, 10.379, 24.619], [3.863, 2.278, 22.609], [7.308, 0.489, 16.551], [0.372, 4.805, 22.806], [2.12, 10.378, 24.619], [2.104, 3.445, 20.886], [5.617, 2.321, 24.564], [3.922, 4.986, 16.281], [3.994, 7.069, 20.465], [2.123, 5.128, 24.62], [3.87, 1.027, 24.193], [9.117, 2.321, 24.564], [3.87, 4.804, 22.805], [5.618, 7.57, 24.567], [9.12, 3.692, 23.093], [5.929, 1.834, 17.031], [7.371, 1.027, 24.192], [3.869, 10.054, 22.805], [9.146, 8.6, 20.995], [3.492, 3.162, 18.699], [5.619, 8.942, 23.094], [3.872, 2.074, 20.406], [7.365, 2.28, 22.608], [5.655, 3.289, 20.763], [9.15, 9.938, 19.332], [9.121, 5.129, 24.619], [9.196, 6.009, 20.14], [7.371, 4.806, 22.803], [5.918, 9.558, 17.263], [8.728, 9.683, 17.377], [2.144, 9.923, 19.108], [2.078, 8.656, 20.948], [7.137, 8.071, 15.083], [5.756, 6.062, 20.613], [3.992, 7.281, 16.771], [10.188, 5.104, 14.833], [0.166, 0.47, 16.182], [9.162, 0.993, 20.732], [6.157, 10.476, 14.724], [9.984, 2.742, 14.824], [4.037, 0.651, 15.911], [1.507, 5.966, 17.495], [2.183, 9.404, 12.966], [6.224, 6.479, 17.213], [8.775, 8.823, 13.941], [6.196, 8.408, 12.802], [0.343, 0.699, 18.83], [9.032, 3.844, 16.553], [7.953, 3.29, 13.523], [5.6, 4.107, 17.652], [1.931, 3.918, 14.951]]}, "structure_after_r2SCAN": {"cell_angstrom": [10.5, 10.5, 30.0], "elements": "Si O O Si Si O O O O Si O O O Si O Si O Si O O O O Si O Si Si Si Si O O Si O O O Si Si Si Si O O O O Si O O O Si O O O O O O O O Si O O O O O O O O O Si O Si O Si O Si O O O Hf O O Hf O Hf Hf Hf O O Hf Hf O Hf O O O Hf O Hf O O O O O Hf Hf O O Hf O Hf O O O O O O Hf Hf O O Hf O O O O O Hf O Hf O O O Hf O Hf O O O Hf Hf O O Hf O O O O O Zr O O O La O La O O O La O O O Zr O O Zr Zr La O", "tags": "0111101011101010110111000111001100110100100001010011111111011110001000012122112121212112222112111121222122111121111221221211222222122112121121211111111111111111111111", "positions_angstrom": [[6.169, 8.598, 8.761], [0.409, 0.352, 12.224], [9.758, 3.083, 10.123], [9.356, 0.316, 11.667], [9.557, 3.909, 19.225], [3.147, 6.063, 7.002], [4.311, 0.016, 18.492], [7.966, 6.501, 6.259], [5.441, 8.014, 10.084], [5.924, 8.796, 14.119], [8.873, 4.408, 12.327], [3.481, 0.656, 8.422], [6.268, 3.71, 12.862], [1.668, 5.991, 7.692], [10.712, 8.201, 13.17], [1.436, 3.488, 6.393], [0.775, 3.652, 12.319], [1.947, 0.19, 12.781], [7.749, 8.847, 8.953], [9.215, 1.44, 16.717], [4.967, 1.374, 10.428], [1.885, 6.841, 11.799], [9.06, 3.06, 6.739], [9.16, 4.525, 7.383], [2.323, 1.757, 8.609], [10.09, 4.139, 11.295], [4.988, 4.619, 12.584], [0.918, 6.813, 10.48], [2.502, 4.258, 5.38], [5.231, 5.897, 5.602], [8.752, 7.776, 9.752], [4.647, 2.716, 15.278], [0.892, 1.212, 9.131], [1.892, 6.64, 9.172], [6.188, 7.34, 11.344], [0.752, 3.447, 13.918], [6.396, 6.218, 6.746], [1.756, 7.775, 13.145], [6.425, 4.864, 7.683], [9.197, 1.808, 7.772], [7.72, 3.548, 15.366], [5.918, 7.503, 7.602], [6.14, 3.351, 7.106], [2.119, 2.193, 7.057], [5.834, 2.175, 8.176], [2.856, 2.788, 9.731], [3.899, 4.96, 6.029], [0.036, 5.474, 10.58], [10.445, 3.09, 5.798], [4.702, 3.563, 6.357], [2.086, 0.506, 14.366], [2.88, 1.213, 11.94], [8.615, 9.419, 11.89], [9.266, 5.506, 16.951], [5.446, 5.98, 11.828], [3.704, 2.249, 11.016], [4.012, 3.637, 11.77], [9.18, 0.536, 10.076], [7.493, 2.953, 6.224], [4.228, 5.0, 14.008], [7.755, 7.072, 10.902], [10.287, 8.018, 10.354], [4.491, 8.515, 14.746], [9.209, 6.753, 8.59], [0.376, 6.528, 6.772], [5.028, 0.92, 8.84], [8.463, 1.468, 12.356], [9.854, 1.72, 9.254], [5.696, 10.062, 8.34], [9.309, 6.097, 7.142], [1.32, 4.409, 7.753], [3.563, 3.825, 14.968], [7.772, 9.485, 22.351], [8.967, -0.376, 14.649], [2.518, 1.75, 24.117], [6.022, 3.121, 22.642], [8.259, 3.401, 18.389], [2.51, 5.536, 20.233], [4.274, 5.705, 23.744], [4.31, 5.294, 18.479], [2.522, 3.12, 22.644], [7.868, 7.203, 16.608], [9.521, 8.371, 22.644], [4.264, 7.952, 18.613], [6.024, 4.56, 24.168], [7.599, 1.487, 20.072], [0.917, 6.791, 19.962], [7.77, 6.959, 22.16], [0.774, 5.706, 23.744], [0.769, 6.958, 22.16], [9.522, 7.001, 24.118], [5.954, 0.298, 20.378], [5.951, 9.318, 18.911], [6.024, 9.81, 24.167], [2.625, 4.28, 18.556], [0.693, 8.219, 18.584], [9.589, 7.42, 15.374], [0.449, 3.331, 18.524], [2.519, 7.0, 24.12], [2.558, 9.344, 16.763], [2.521, 8.37, 22.646], [7.774, 5.706, 23.744], [4.266, 6.958, 22.161], [7.844, 7.71, 18.604], [0.772, 0.457, 23.742], [0.772, 9.484, 22.354], [0.816, 1.548, 20.014], [6.068, 8.039, 20.527], [2.486, 0.391, 20.251], [9.5, 2.94, 20.541], [0.768, 1.708, 22.158], [7.711, -0.03, 18.682], [1.954, 7.057, 14.647], [0.534, 6.29, 16.084], [7.787, 6.562, 20.187], [9.522, 9.809, 24.168], [4.265, 1.708, 22.158], [7.66, 0.103, 16.329], [0.774, 4.235, 22.355], [2.522, 9.809, 24.168], [2.452, 2.915, 20.415], [6.019, 1.751, 24.113], [3.138, 4.562, 16.397], [4.416, 6.519, 20.069], [2.525, 4.558, 24.169], [4.272, 0.457, 23.742], [9.519, 1.751, 24.114], [4.272, 4.234, 22.354], [6.02, 7.001, 24.116], [9.522, 3.122, 22.642], [6.282, 1.392, 16.946], [7.773, 0.458, 23.741], [4.271, 9.484, 22.354], [9.555, 8.011, 20.55], [3.85, 2.631, 18.288], [6.021, 8.372, 22.643], [4.245, 1.554, 19.971], [7.767, 1.71, 22.157], [6.018, 2.774, 20.36], [9.542, 9.417, 18.981], [9.523, 4.56, 24.168], [9.601, 5.444, 19.786], [7.773, 4.237, 22.352], [6.359, 8.998, 16.925], [9.108, 9.222, 17.023], [2.504, 9.406, 18.778], [2.459, 8.095, 20.491], [7.144, 7.812, 14.707], [6.193, 5.527, 20.15], [4.061, 6.959, 16.382], [10.854, 4.629, 15.032], [0.449, -0.084, 15.886], [9.548, 0.465, 20.327], [6.301, 10.325, 14.556], [10.095, 2.445, 14.447], [4.301, 0.385, 15.889], [1.428, 5.974, 17.908], [2.52, 9.152, 12.702], [6.264, 6.036, 16.636], [8.846, 8.494, 13.617], [6.112, 8.433, 12.547], [0.734, 0.24, 18.411], [9.348, 3.397, 16.319], [7.984, 3.015, 13.37], [5.835, 3.709, 17.292], [2.284, 3.113, 14.264]]}, "run_times": ["melt and quench of 2 cells with the learned potential PET-MAD, 64 runs (166 atoms): 2,901 to 5,282 s each on 4 vCPUs (AMD EPYC, Intel Xeon).", "r²SCAN relaxation, 128 runs (166 atoms): 140 to 1,942 s each on 16 vCPUs (AMD EPYC, Intel Xeon).", "HSE06 single point, 4 runs (166 atoms): 425 to 568 s each on 16 vCPUs (AMD EPYC)."]}